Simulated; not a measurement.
{"molecule": "InH2(OH)", "what": "The cross section and rate for the ionisation of dihydrido(hydroxo)indium by electrons, with its polarisability, in the gas", "formula": "H3InO", "ligands": {"OH": "hydroxo"}, "about": "Each species is calculated as one molecule in vacuum, in its lowest form found. Molecules are chosen to fill series, and some have never been made.", "series": ["The ions of MH2(OH), in the gas", "The ions of In(OH)X2, in the gas", "The ions of InH2X, in the gas", "The ions of InHₙ(OH), in the gas", "The ions of InH₃₋ₙ(OH)ₙ, in the gas"], "method": {"structure": "The lowest form found of the neutral, a singlet, from starts that the learned potential OrbMol-v2 proposed. It was relaxed in ωB97X-D3(BJ), in PySCF.", "cross_section": "The binary-encounter-Bethe (BEB) model of Kim and Rudd (Phys. Rev. A 50, 3954), a formula with no fitted constant, on the binding and kinetic energies of Hartree–Fock orbitals from PySCF 2.15.1. Those are in def2-TZVP. The level with the largest share (62%) of the orbital that ωB97X-D3(BJ)'s ion lacks is moved to ωB97M-V's vertical ionisation energy, as is any that lies above that, and the others keep Hartree–Fock's energies, which are often too deep. The rates depend strongly on those levels, so they're rougher than the peak. It's the total over all the ions that a collision gives, but leaves out excitation followed by autoionisation. Orbitals of like energies are listed together. Atoms beyond Ne have that basis uncontracted, and SBKJC core potentials, after Huo and Kim (Chem. Phys. Lett. 319, 576). Ionisation from those cores is left out.", "on_G₀W₀'s_levels": "The same sum, on ωB97X-D3(BJ)'s orbitals in that basis, with their binding energies from PySCF's G₀W₀ (density-fitted, by analytic continuation), and with no level moved. Each estimates a band of the photoelectron spectrum, without spin–orbit coupling, though beyond about 20 eV a real band often breaks up into satellites. Levels that DFT puts deeper than 40 eV only keep DFT's energies, and are marked so. A level's make-up is Löwdin's, in the free atoms' orbitals.", "dipole_and_polarisability": "ωB97M-V without its VV10 term, in PySCF, with all electrons in x2c-TZVPPall and diffuse functions. The polarisability is the electronic part alone, from the dipole in small static fields."}, "checks_against_measurements": ["On 13 measured peak cross sections of main-group molecules (etchants, CO2 and halides of Si, Ga, Ge and Sn), BEB on Hartree–Fock's levels is off by a mean of 1.54 Å² (20.6%), and it misses the limits that were set beforehand (20% in values, 50% in their differences, and 85% of those with the right sign). Its mean signed error is -9.8%, and its largest is 3.71 Å². Its differences between related molecules are 38% off, and 10 of the 11 that are clearly not zero have the right sign. On those 13, BEB on G₀W₀'s levels is off by 22.7%, and misses the limits too. On 7 more (alcohols, oxides of nitrogen and C2H2), which are too few to judge, the two are off by 12.5% and 20.6%, or 16.1% and 19.5% with a rough value for SiMe4.", "The rates, and the cross sections away from the peak, aren't checked.", "On 240 measured photoelectron bands up to 20 eV, of 50 small closed-shell molecules with no metal (matched in order), G₀W₀ is off by a mean of 0.24 eV (1.6%) and at most 1.0 eV, which passes the limit of 3% that was set beforehand. On 58 measured first bands of closed shells, many with heavy atoms, G₀W₀ is off by a mean of 0.15 eV (1.3%) and at most 0.5 eV, which passes the limit of 3% that was set beforehand. Radicals' aren't checked.", "On 16 measured polarisabilities (of hydrides, halides, three metallocenes and OsO4), ωB97M-V is off by a mean of 0.31 Å³ (3.6%), which passes the limit of 6% that was set beforehand, as do its trends. It had no case like this one, so this counts as unchecked."], "vertical_ionisation_energy_eV": {"ωB97M-V": 10.74, "PBE0-D3(BJ)": 10.48, "r²SCAN-D4": 10.34, "B2GP-PLYP-D3(BJ)": 10.85, "CCSD(T)": 10.82}, "Hartree–Fock_orbitals_[binding_eV,kinetic_eV,electrons]": [[11.4, 24.6, 2, "moved to the ionisation energy"], [12.3, 43.5, 2], [12.4, 57.5, 2], [14.7, 33.8, 2], [16.9, 46.4, 2], [28.1, 121.3, 10], [34.5, 72.8, 2], [97.6, 89.6, 6], [144.8, 59.7, 2], [558.2, 794.5, 2]], "BEB_cross_section_Å²": {"12 eV": 0.162, "15 eV": 0.887, "20 eV": 2.27, "30 eV": 4.13, "50 eV": 5.93, "70 eV": 6.46, "100 eV": 6.47, "200 eV": 5.48, "500 eV": 3.45, "1000 eV": 2.16}, "its_peak": {"eV": 84, "Å²": 6.53}, "BEB_rate_coefficient_for_Maxwellian_electrons_m³_per_s": {"kT = 2 eV": {"value": 1.3e-16, "with_the_methods'_highest_and_lowest_ionisation_energies": [1.2e-16, 1.5e-16]}, "kT = 3 eV": {"value": 1.1e-15, "with_the_methods'_highest_and_lowest_ionisation_energies": [1.1e-15, 1.3e-15]}, "kT = 5 eV": {"value": 7.9e-15, "with_the_methods'_highest_and_lowest_ionisation_energies": [7.8e-15, 8.5e-15]}, "kT = 10 eV": {"value": 4.2e-14, "with_the_methods'_highest_and_lowest_ionisation_energies": [4.2e-14, 4.4e-14]}}, "on_G₀W₀'s_levels": {"G₀W₀_levels_[binding_eV,kinetic_eV,electrons,make-up]": [[10.8, 41.8, 2, "46% O 2p, 38% H 1s"], [11.0, 57.9, 2, "94% O 2p"], [11.5, 33.6, 2, "42% H 1s, 32% O 2p"], [13.9, 37.3, 2, "33% O 2p, 31% H 1s"], [15.9, 41.2, 2, "49% O 2p, 25% In 5s"], [24.9, 119.6, 10, "98% In 4d"], [29.7, 73.5, 2, "72% O 2s"], [85.3, 89.9, 6, "100% In 4p", "DFT's"], [128.5, 60.5, 2, "99% In 4s", "DFT's"], [521.9, 793.9, 2, "100% O 1s", "DFT's"]], "BEB_cross_section_Å²": {"12 eV": 0.226, "15 eV": 1.07, "20 eV": 2.55, "30 eV": 4.6, "50 eV": 6.58, "70 eV": 7.15, "100 eV": 7.17, "200 eV": 6.07, "500 eV": 3.81, "1000 eV": 2.39}, "its_peak": {"eV": 84, "Å²": 7.22}, "BEB_rate_coefficient_for_Maxwellian_electrons_m³_per_s": {"kT = 2 eV": 1.5e-16, "kT = 3 eV": 1.3e-15, "kT = 5 eV": 9e-15, "kT = 10 eV": 4.7e-14}, "agreement": "Its first level, at 10.85 eV, is 1% above ωB97M-V's vertical ionisation energy. Its peak is 11% above that on Hartree–Fock's levels, and its rate at kT = 3 eV is 17% above theirs."}, "in_ωB97M-V": {"dipole_moment_D": 1.91, "mean_polarisability_Å³": 6.26}, "atoms_in_ωB97X-D3(BJ)_Å": "In 0.000 0.000 0.000; H 0.235 0.319 -1.655; H 0.143 0.967 1.404; O -0.553 -1.884 0.325; H -0.694 -2.097 1.250", "run_times": ["ωB97X-D3(BJ) relaxations of a neutral species, with its vibrations, and its single points in four functionals and with spin–orbit coupling, and its ions at that structure, its Hartree–Fock orbitals and its dipole in small fields, in PySCF (5 atoms): 104 s on 4 vCPUs (Intel Xeon).", "ωB97X-D3(BJ) single points of a neutral and its cation, with the neutral's Hartree–Fock orbitals and G0W0 levels, in PySCF (5 atoms): 14 s on 4 vCPUs (Intel Xeon)."]}